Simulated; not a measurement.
{"formula": "W2MoTe2Se4", "space_group": "P3m1", "property": "refractive index and optical absorption", "method": {"name": "r²SCAN+rVV10 by independent particles, moved to HSE06's gap, without excitons, local fields, phonons or spin–orbit coupling", "program": "dft", "known_error": "In our tests on 54 crystals with direct gaps over 1.2 eV, it missed the refractive index measured below the gap by 3% on average, while Abbe numbers were about a quarter too high, and absorption near the edge was often only half the measured."}, "notes": ["Local fields would lower the index and the absorption most for light polarised perpendicular to its layers. In our tests on four layered semiconductors, that index less the one within the layers was 0.2 to 0.6 too high, so a large birefringence may be half the real one, and a small one many times too small or of the wrong sign. If p, d or f levels of W and Te form a band edge, spin–orbit coupling mixes them, which can brighten a weak or forbidden transition, though not one that parity forbids, and can shrink the spread between polarisations.", "The remaining notes are on the crystal's structure and ground state.", "The ground state's two gaps alone don't show whether spin–orbit coupling has inverted the bands.", "Without spin–orbit coupling, a narrow gap in r²SCAN+rVV10 of a compound of Sb, Te, Hg or Tl can be too wide as well as too narrow.", "With spin–orbit coupling a gap in r²SCAN+rVV10 is usually too narrow, unless the bands are inverted, so it needn't be nearer the real one than the gap without."], "caution": "Some of these results are doubtful; see the notes after them.", "values": {"refractive_index_at_long_wavelengths": 3.62, "electronic_permittivity": 13.1, "refractive_index_at_589_nm": 4.32, "refractive_index_at_589_nm_by_polarisation": {"across c": 4.71, "along c": 3.46}, "birefringence_at_long_wavelengths": 0.805, "birefringence_at_589_nm": 1.254, "abbe_number": null, "onset_of_direct_absorption_at_1_per_μm_eV": 1.5, "onset_above_band_gap_eV": 0.72, "onset_of_direct_absorption_at_10_per_μm_eV": 1.75, "direct_absorption_at_589_nm_per_μm": 17, "efficiency_of_an_ideal_solar_cell_0.5_μm_thick_by_direct_absorption_percent": 13.5}, "structure": {"cell": {"a": 3.376, "c": 20.891}, "sites": [["W", "1a", 0, 0, 0], ["W", "1b", "1/3", "2/3", 0.3297], ["Mo", "1a", 0, 0, 0.6406], ["Te", "1b", "1/3", "2/3", 0.0893], ["Te", "1b", "1/3", "2/3", 0.9107], ["Se", "1a", 0, 0, 0.2512], ["Se", "1a", 0, 0, 0.4081], ["Se", "1b", "1/3", "2/3", 0.5623], ["Se", "1b", "1/3", "2/3", 0.7188]], "relaxed_in": "r²SCAN+rVV10", "starting_structure": "a calculated one from the Alexandria database"}, "ground_state": {"method": "r²SCAN+rVV10", "program": "dft", "energy_above_hull_meV_per_atom": 66, "magnetic_order": "none"}, "notes_on_the_results": {"notes": ["Every transition is moved up by 0.27 eV, which makes the least direct gap 0.78 eV, as in HSE06. That is also its band gap.", "The transition across r²SCAN+rVV10's least direct gap, at H, is forbidden or nearly so: its Kane energy 2|p|²/m is under 0.01 eV. The first transition at that point whose mean Kane energy is 1 eV or more lies 0.87 eV higher.", "Direct absorption that is under 1 per μm, but can still matter in a thick piece, begins at the least direct gap of 0.78 eV.", "Some polarisation reaches 1 per μm at 1.49 eV, and at 1.95 eV all of them do, a spread of 0.46 eV. By axis, it is first reached at 1.49 eV across c and 1.95 eV along c.", "Up to 8 eV, the mean ε₂, smoothed by 0.1 eV, has peaks of 15 at 2.8 eV and 15 at 4.8 eV.", "Light of 589 nm lies above the direct gap, so the index there is the real part of a complex one, which we haven't tested and which can change fast with the wavelength. The mean index rises by 0.1236 from 656 to 486 nm, for an Abbe number of 26.8, which doesn't count, since the crystal absorbs at or near those wavelengths.", "Sunlight (AM1.5G) offers 55.5 mA/cm² above the band gap of 0.78 eV, of which a film 500 nm thick on a mirror, with no reflection at its front, absorbs 30.2. With only the radiative loss of a perfect absorber with that gap, a film's efficiency would be 13.5%.", "Spin–orbit coupling, which is left out, narrows the least direct gap by 0.31 eV, and may move the onsets by as much. A solar cell's efficiency could be far from this one.", "The onsets share the error of HSE06's gap. In our tests on 27 semiconductors to which it gave under 1 eV, HSE06 missed the measured gap by 0.2 eV on average.", "The remaining notes are on the crystal's structure and ground state.", "Another structure of this formula, one from the Materials Project in space group P-6m2, lies 26 meV per atom below the crystal."]}, "run_times": {"this_property": ["HSE06 single point with band energies (9 atoms, 144 k-points, bands at 6 k-points): 73 s on 16 vCPUs (AMD EPYC).", "HSE06 single point (9 atoms, 144 k-points): 26 s on 16 vCPUs (AMD EPYC).", "r²SCAN+rVV10 single point with independent-particle optics (9 atoms, 225 k-points, 123 bands, k·p interpolation between the k-points): 45 s on 4 vCPUs (AMD EPYC).", "r²SCAN+rVV10 single point with independent-particle optics (9 atoms, 225 k-points, 1 k-point for the optics, 29 empty bands): 41 s on 4 vCPUs (AMD EPYC).", "Together these used 32 vCPU-minutes."]}}